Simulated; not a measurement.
{"formula": "CsZnMoF6", "space_group": "Imma", "property": "magnetic ground state among collinear orders", "method": {"name": "r²SCAN+U (U = 2.7 eV on Mo)", "program": "dft", "known_error": "On oxides and halides with a U in our tests, it told rightly whether a magnet has a net moment or is an antiferromagnet in 158 of 184, missed measured ordered moments by 0.3 μB on average, and gave an order to 10 of 11 that really have none. Its competing phases and elements may have used any of our builds. Put on one zero, their energies agreed within 0.13 meV per atom in nine of ten, but about one magnetic run in fifty ended in another state."}, "notes": ["The moments are spins alone, and a site's is that within a sphere whose radius is about 0.4 of its atom's shortest bond. That holds only a third to three quarters of a 4d or 5d ion's spin.", "A label such as F2 counts that element's sites, in the structure's order.", "The gap in r²SCAN+U may be too narrow, but a U on Mo or W can also open a gap in a crystal that is really a metal."], "caution": "Some of these results are doubtful; see the notes after them.", "values": {"magnetic_order": "ferromagnetic", "kind_of_order_is_decided_in_this_method": false, "net_moment_μB_per_formula_unit": 3.0, "magnetisation_T": 0.23, "site_moments_μB": {"Mo": 1.73, "F2": 0.04, "F3": 0.03}, "list_of_orders": [{"order": "parallel spins", "energy_meV_per_magnetic_atom": 0}, {"order": "spins opposed in none of the Mo–Mo pairs at 3.80 Å, half at 6.53 Å and all at 7.46 Å", "energy_meV_per_magnetic_atom": 0.0}, {"order": "spins opposed in none of the Mo–Mo pairs at 3.80 Å, all at 6.53 Å and none at 7.46 Å", "energy_meV_per_magnetic_atom": 0.1}, {"order": "spins opposed in half of the Mo–Mo pairs at 3.80 Å, half at 6.53 Å and none at 7.46 Å", "energy_meV_per_magnetic_atom": 0.4}, {"order": "spins opposed in all of the Mo–Mo pairs at 3.80 Å, none at 6.53 Å and none at 7.46 Å", "energy_meV_per_magnetic_atom": 0.7}]}, "structure": {"cell": {"a": 7.459, "b": 7.606, "c": 10.726}, "sites": [["Cs", "4e", 0, 0.25, 0.5964], ["Zn", "4c", 0.25, 0.25, 0.25], ["Mo", "4a", 0, 0, 0], ["F", "4e", 0, 0.25, 0.3057], ["F", "4e", 0, 0.25, 0.9198], ["F", "16j", 0.206, 0.0574, 0.1199]], "relaxed_in": "r²SCAN+U (U = 2.7 eV on Mo)", "starting_structure": "a calculated one from the Alexandria database"}, "ground_state": {"method": "r²SCAN+U", "program": "dft", "energy_above_hull_meV_per_atom": 0}, "notes_on_the_results": {"notes": ["By their coarse meshes of k-points, the list's energies can be several meV off.", "The lowest orders that were compared lie within 1 meV per magnetic atom of each other, so in this method the crystal would order only below about 10 K, if at all, unless other pairs of spins couple more strongly.", "The magnetic order is undecided, since the lowest states are too close to rank with confidence. One of them has opposed spins and no net moment, and the values are for another.", "This is the lowest state found from nine collinear starts. The list's distances and energies, per Mo, are from rougher runs with fewer k-points, on the structure relaxed from parallel spins. With the full k-points, and relaxed only where that promised a gain, the best other state lies within 0.1 meV per Mo of it. The gap depends on the order: in r²SCAN+U and on the same k-points, another state, with opposed spins and no net moment, has a gap that is 0.11 eV wider. In the rougher runs, an opposed order at +0.7 meV per Mo has a gap in r²SCAN+U that is 0.30 eV wider than parallel spins'. The list leaves out further states, from +0.4 up."]}}